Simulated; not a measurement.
{"property": "migration barrier, by several methods", "host": "In2O3", "host_structure": "bixbyite", "defect": "interstitial Cu", "charge": 1, "unpaired_electrons": 0, "definition": "The highest point of the lowest path that was found on which the guest can travel without end in at least one direction, counted from the defect's lowest form (a form is a relaxed local minimum), at a fixed charge and spin. As for diffusion in equilibrium, the path needn't pass through that form, though a guest that starts there has to get out of it first. The guest may take a host atom's site while that atom stays beside it (within 3.3 Å for the lowest form, unless the path has a lower one, and about 4.7 Å on the way, or 0.3 Å more in the larger cell). It leaves out the energy to form the defect, and any trapping at others. That path is r²SCAN's, for travel in all three dimensions. A rough first look in r²SCAN tried the charges +2, +1 and 0, and set aside 0, for which it had no lowest form that held its carriers. This one was taken as the lowest of the rest over part of the gap. It needn't be the stable one at a given Fermi level.", "in_every_method": "The structures are r²SCAN's, in fixed supercells on the host's r²SCAN lattice, and the other methods' values are at those. A method shares the doubts of those that it builds on. There is no zero-point, thermal or spin–orbit term, and the two functionals have no added dispersion term. The values are for supercells with no spin polarisation, and a state with opposite moments on two parts of the defect can be lower. A charged cell has a uniform background, and no correction, which would nearly cancel in a barrier.", "check_against_measurements": "The only measured barriers of interstitials in oxides were of H, Li and He in TiO₂, SnO₂ and In₂O₃. The methods agreed far better with each other than with those. The search can miss a lower form or path, which no later method would mend, and a measured barrier can include trapping or be along a harder direction.", "methods": [{"method": "r²SCAN", "program": "dft", "how": "Plane-wave PAW DFT, on the host's r²SCAN lattice, with the supercell fixed and all atoms free. Forms were relaxed from many starts and joined by climbing-image elastic bands, in r²SCAN at 420 eV, in 80 sites with one mean-value k-point. The search then went on from its low forms and hops in 320 sites with one mean-value k-point. In all it took 103 relaxations and 42 bands in r²SCAN. r²SCAN's barrier is from single points on the deciding structures, at 520 eV with 2×2×2 k-points. Those runs were made earlier, and aren't among the times below.", "known_error": "It missed 5 measured barriers in oxides by 0.42 eV on average (at worst 1.16 too low).", "barrier_eV": 0.41}, {"method": "HSE06", "program": "dft", "how": "r²SCAN's value, plus the change from r²SCAN to HSE06 in self-consistent single points, in 80 sites at 520 eV with one mean-value k-point.", "known_error": "It missed 5 measured barriers in oxides by 0.44 eV on average (at worst 1.17 too low).", "barrier_eV": 0.3}, {"method": "RPA+ on r²SCAN's orbitals", "program": "dft", "how": "r²SCAN's value, plus the change from r²SCAN to exact exchange with random-phase correlation and a local short-range correction, evaluated once on r²SCAN's orbitals. That is for the whole cell of 80 sites at 500 eV, without the cores' correlation, at the one k-point (½, ½, 0).", "known_error": "It missed 5 measured barriers in oxides by 0.47 eV on average (at worst 1.16 too low). Another k-point moved its change by up to 0.24 eV in a test with a small gap, and by 0.03 or less in four others.", "barrier_eV": 0.34, "each_run_with_its_scf": ["21.0 minutes on 32 vCPUs, with 23 GiB", "21.4 minutes on 32 vCPUs, with 22 GiB"]}, {"method": "RPA+ on HSE06's orbitals", "program": "dft", "how": "HSE06's value, plus the change from HSE06 to exact exchange with random-phase correlation and a local short-range correction, evaluated once on HSE06's orbitals. That is for the whole cell of 80 sites at 500 eV, without the cores' correlation, at the one k-point (½, ½, 0).", "known_error": "It missed 5 measured barriers in oxides by 0.47 eV on average (at worst 1.16 too low). Other k-points moved its change by up to 0.05 eV in five hops in Si and Ge.", "barrier_eV": 0.32, "each_run_with_its_scf": ["27.4 minutes on 32 vCPUs, with 27 GiB", "28.5 minutes on 32 vCPUs, with 27 GiB"]}, {"method": "CCSD(T) embedded in RPA+", "program": "dft", "how": "The value in RPA+ on HSE06's orbitals, plus the change when coupled cluster with singles, doubles and perturbative triples replaces it for 60 electrons on and around 1 Cu, 4 O and 1 In, in the same cell and at the same k-point. It keeps about 8 to 11 virtual natural orbitals for each occupied one, with an MP2 correction for more. The rest of the crystal stays in RPA+.", "known_error": "It missed 5 measured barriers in oxides by 0.46 eV on average (at worst 1.13 too low). A larger region or more virtual orbitals moved it by up to 0.03 eV in five simple closed-shell hops.", "barrier_eV": 0.3, "each_run_with_its_scf_and_rpa": ["68.6 minutes on 32 vCPUs, with 40 GiB", "57.9 minutes on 32 vCPUs, with 40 GiB"]}], "warnings_in_those_runs": {"correlation_precision": "With these settings, the correlated method runs partly below double precision."}, "structures": {"about": "r²SCAN's places in the smaller cell, in Å, of the atoms near the change, at the minimum and then at the saddle, where like atoms are paired by nearness. The saddle needn't lie beside the minimum, so the arrows needn't show a single hop, and an atom's periodic image may be nearer to the guest than the place that is shown. A star marks CCSD(T)'s region.", "unit_cell_ang": [[10.157, 0.0, 0.0], [0.0, 10.157, 0.0], [0.0, 0.0, 10.157]], "supercell_ang": [[0.0, 10.157, 0.0], [10.157, 0.0, 0.0], [0.0, 0.0, -10.157]], "atoms": ["Cu* 0.00 0.00 0.00 → 0.48 -0.24 -0.73", "O* 1.57 0.98 0.22 → 1.48 0.94 0.42", "O* -1.05 -1.51 0.42 → -0.94 -1.45 0.46", "O* -0.45 0.88 -1.83 → -0.52 0.93 -1.90", "O* 1.88 -1.46 -1.92 → 1.90 -1.45 -1.93", "In* 0.65 -0.67 2.19 → 0.52 -0.53 1.93", "In 0.46 -2.72 -0.75 → 0.48 -2.80 -0.74", "In -2.24 -0.56 -1.16 → -2.17 -0.52 -1.09", "O 1.82 -1.90 0.87 → 1.84 -1.90 0.83", "O -0.90 -1.90 -2.32 → -0.87 -1.90 -2.31", "In 0.47 -0.49 -3.29 → 0.44 -0.53 -3.40", "In 3.07 -0.51 -0.41 → 3.13 -0.52 -0.38", "In 0.52 2.57 -0.79 → 0.48 2.53 -0.74", "O -0.81 0.89 2.82 → -0.84 0.93 2.77", "O -3.19 0.47 0.45 → -3.18 0.48 0.46"]}, "run_times": ["r²SCAN single point, in the DFT code, 2 runs (81 atoms): 9 to 10 s each on 16 vCPUs (AMD EPYC).", "HSE06 single point, in the DFT code, 2 runs (81 atoms): 44 to 47 s each on 16 vCPUs (AMD EPYC).", "RPA+ single point on r²SCAN's orbitals, in the DFT code, 2 runs (81 atoms): 1,263 to 1,284 s each on 32 vCPUs (AMD EPYC).", "RPA+ single point on HSE06's orbitals, in the DFT code, 2 runs (81 atoms): 1,646 to 1,712 s each on 32 vCPUs (AMD EPYC).", "CCSD(T) within RPA+ single point on HSE06's orbitals, in the DFT code, 2 runs (81 atoms): 3,478 to 4,117 s each on 32 vCPUs (AMD EPYC)."]}